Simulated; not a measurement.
{"formula": "LaNi4Sn2", "space_group": "I4/mcm", "property": "Bader charges", "method": {"name": "r²SCAN, with Bader's analysis of the density", "program": "our DFT code", "known_error": "In our tests on over 100 crystals, our DFT code's and VASP's mean charges of an element differed by 0.01 e in the median, and by about 0.3 e at most, in perchlorates, where our DFT code's match a calculation with all the electrons."}, "notes": ["A Bader charge is not an oxidation state: in a salt it's usually smaller, and in an alloy it also counts how the atoms share the space.", "Our own script averages the atoms' charges, and gives any maximum of the density on a bond between two like atoms of a non-metal or metalloid to those atoms.", "Electrons between the atoms, as in an electride, count as an atom's unless the density has a maximum there.", "The values leave out spin–orbit coupling."], "values": {"mean_charges_e": {"La": 1.41, "Ni": -0.39, "Sn": 0.07}, "mean_basin_volumes_Å3": {"La": 22.0, "Ni": 13.7, "Sn": 20.1}}, "structure": {"cell": {"a": 7.711, "c": 7.883}, "sites": [["La", "4a", 0, 0, 0.25], ["Ni", "16l", 0.1341, 0.6341, 0.1615], ["Sn", "8h", 0.338, 0.838, 0]], "relaxed_in": "r²SCAN", "starting_structure": "a calculated one from the Materials Project"}, "ground_state": {"method": "r²SCAN", "program": "our DFT code", "energy_above_hull_meV_per_atom": 8, "magnetic_order": "none"}, "run_times": {"this_property": ["Our DFT code, r²SCAN single point with Bader charges (14 atoms, 8×8×8 k-mesh): 57 s on 4 vCPUs (AMD EPYC)."]}}